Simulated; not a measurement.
{"formula": "Zn3In2S6", "space_group": "P3m1", "property": "Seebeck coefficient against doping and temperature", "of": {"carriers": "holes"}, "method": {"name": "Boltzmann equation at a constant relaxation time, on HSE06's bands with spin–orbit coupling, as our own script fitted them to its levels and r²SCAN's", "program": "The DFT code and BoltzTraP2 26.3.1", "known_error": "In our tests on 16 doped crystals with gaps under 1 eV in r²SCAN, it missed 66 measured coefficients by 20 μV/K in the median, and nine in ten by under 70. Our checks add no k-points between the lines that a note describes, so a value can occasionally be off by several times what they show, above all where many bands cross near an edge, as in a supercell."}, "notes": ["Each mass is that of one parabolic band with as many holes and the same conductivity or Seebeck coefficient. Those are of the holes alone, and count the undoped crystal's own among them.", "While one sign of carrier conducts, the coefficient depends on how the relaxation time changes with energy, and not on its length. The second set of values has scattering in proportion to the density of states, which in doped crystals missed measurements by more, nearly always falling short, and sometimes had the wrong sign.", "The highest power factor is sought among the dopings of 10¹⁷ to 10²¹ per cm³ that give the coefficient the carriers' own sign, and leave the Fermi level within 0.5 eV of the gap.", "Doping only moves the Fermi level in the static crystal's bands, which is crude at 10²¹ per cm³. Phonon drag and polarons are left out, and whether the crystal can be so doped or so heated isn't calculated."], "caution": "Some of these results are doubtful; see the notes after them.", "values": {"net_doping_per_cm3": [1e+18, 1e+19, 1e+20, 1e+21], "seebeck_coefficient_microvolt_per_K": {"300 K": [512, 318, 144, 11], "600 K": [592, 397, 203, 26], "900 K": [236, 426, 236, 52]}, "seebeck_coefficient_with_scattering_by_density_of_states_microvolt_per_K": {"300 K": [464, 272, 125, -4], "600 K": [542, 372, 186, -3], "900 K": [-296, 357, 217, 10]}, "seebeck_coefficient_by_axis_microvolt_per_K": {"a": {"300 K": [512, 318, 144, 11], "600 K": [593, 397, 203, 26], "900 K": [327, 428, 236, 51]}, "c": {"300 K": [null, null, null, null], "600 K": [null, null, null, null], "900 K": [-566, null, null, null]}}, "conductivity_over_relaxation_time_1e18_per_ohm_m_s": {"300 K": [0.029, 0.28, 2.8, 25], "600 K": [0.028, 0.28, 2.8, 23], "900 K": [0.047, 0.27, 2.7, 21]}, "conductivity_over_relaxation_time_by_axis_1e18_per_ohm_m_s": {"a": {"300 K": [0.043, 0.42, 4.1, 38], "600 K": [0.042, 0.42, 4.2, 35], "900 K": [0.063, 0.41, 4.1, 31]}, "c": {"300 K": [null, null, null, null], "600 K": [null, null, null, null], "900 K": [0.014, null, null, null]}}, "undoped_seebeck_coefficient_microvolt_per_K": {"600 K": -366, "900 K": -220}, "undoped_seebeck_coefficient_with_scattering_by_density_of_states_microvolt_per_K": {"600 K": -616, "900 K": -407}, "undoped_seebeck_coefficient_by_axis_microvolt_per_K": {"a": {"600 K": -235, "900 K": -133}, "c": {"600 K": -707, "900 K": -489}}, "undoped_conductivity_over_relaxation_time_1e18_per_ohm_m_s": {"600 K": 0.0028, "900 K": 0.05}, "undoped_conductivity_over_relaxation_time_by_axis_1e18_per_ohm_m_s": {"a": {"600 K": 0.0031, "900 K": 0.057}, "c": {"600 K": 0.0023, "900 K": 0.037}}, "undoped_carriers_of_each_sign_per_cm3": {"600 K": 2.2e+16, "900 K": 4.5e+17}, "fermi_level_below_the_valence_band_top_eV": {"300 K": [-0.09, -0.03, 0.05, 0.36], "600 K": [-0.24, -0.11, 0.02, 0.35], "900 K": [-0.38, -0.22, -0.02, 0.32]}, "conductivity_mass_in_electron_masses": {"300 K": [0.99, 1.0, 1.0, 1.1], "600 K": [1.0, 1.0, 1.0, 1.2], "900 K": [1.0, 1.0, 1.0, 1.3]}, "seebeck_mass_in_electron_masses": {"300 K": [1.2, 1.2, 1.2, 0.37], "600 K": [1.1, 1.1, 1.1, 0.44], "900 K": [0.97, 0.97, 0.93, 0.59]}, "highest_power_factor_over_relaxation_time_1e10_W_per_m_K2_s": {"300 K": 5.8, "600 K": 12, "900 K": 17}, "doping_at_that_power_factor_per_cm3": {"300 K": 1e+20, "600 K": 2e+20, "900 K": 2e+20}, "seebeck_coefficient_at_that_power_factor_microvolt_per_K": {"300 K": 142, "600 K": 165, "900 K": 174}, "gap_of_these_bands_eV": 0.74}, "structure": {"cell": {"a": 3.859, "c": 18.157}, "sites": [["Zn", "1a", 0, 0, 0], ["Zn", "1a", 0, 0, 0.4221], ["Zn", "1b", "1/3", "2/3", 0.5892], ["In", "1b", "1/3", "2/3", 0.1845], ["In", "1c", "2/3", "1/3", 0.7957], ["S", "1a", 0, 0, 0.2401], ["S", "1a", 0, 0, 0.556], ["S", "1a", 0, 0, 0.8764], ["S", "1b", "1/3", "2/3", 0.0461], ["S", "1b", "1/3", "2/3", 0.3847], ["S", "1b", "1/3", "2/3", 0.7232]], "relaxed_in": "r²SCAN+rVV10", "starting_structure": "a calculated one from the Materials Project"}, "ground_state": {"method": "r²SCAN+rVV10", "program": "dft", "energy_above_hull_meV_per_atom": 78, "magnetic_order": "none"}, "notes_on_the_results": {"notes": ["The bands are r²SCAN's, corrected by a fit to HSE06's own levels at 35 k-points. Near the edges the fit misses a point that is left out of it by about 1 meV, on average.", "The bands have a gap of 0.74 eV, against a gap of 0.32 eV in r²SCAN with spin–orbit coupling.", "The sums count the calculated bands' states within 1.2 eV of the band edges, with BoltzTraP2's limit on the Fermi function's argument (fd._FD_XMAX) set to 60. For the second set, our script finds the mean squared velocity at each energy in bins of 0.005 meV, on up to eight randomly shifted k-meshes.", "BoltzTraP2 interpolated the bands from 254 k-points that symmetry leaves distinct, and misses further points near the edges by about 1 meV. The crystal's lattice planes lie up to 18.2 Å apart, so each k-point near a band edge was put on a line of 16 across the zone, at right angles to those planes. As a check, the sums were repeated with lines of half as many, and with a Fourier series that is smoother from one line to the next, each time with other random shifts. That changes the given tables of Seebeck coefficients and conductivities by 5% or less, with a coefficient's size taken as at least 86 μV/K and at most 500. Any that it changes by over 5%, or doesn't give, is null, as is an axis's coefficient wherever its conductivity is. So is any mass or power factor that rests on one, or itself changes by over 10%, or whose best doping isn't settled. The values along an axis are null wherever it conducts under 2% as well as the best, since the fit's errors of a few meV can exceed the bands' own dispersion along it.", "The undoped crystal's own electrons and holes change the coefficient by 10 μV/K or more up to 10¹⁸ per cm³ at 900 K, and the second set's often at heavier doping and lower temperature too. Those values hang on the gap, and on giving electrons and holes the same relaxation time.", "The undoped values hang on the gap, and the coefficient above all on the assumption that electrons and holes have the same relaxation time. At 600 K they hold only for a perfect crystal, since a real one's defects can outnumber so few carriers. At 300 K so few carriers cross the gap that they aren't given.", "The values without an axis are for grains of all orientations side by side. It can conduct under 5% as well along c as it does at best, so the coefficient there is of little use, and a few carriers of the other sign can set it.", "The remaining notes are on the crystal's structure and ground state.", "In r²SCAN+rVV10, a gap as narrow as this crystal's is often half the real one, or less."]}, "run_times": {"this_property": ["r²SCAN single point, 2 runs (11 atoms): 10 s (36 k-points) and 13 s (200 k-points) on 4 vCPUs (Intel Xeon).", "r²SCAN single point with band energies (11 atoms, 144 k-points, bands at 79 k-points): 7 s on 16 vCPUs (AMD EPYC).", "r²SCAN single point with band energies (11 atoms, 144 k-points, bands at 12 k-points): 13 s on 4 vCPUs (Intel Xeon).", "r²SCAN+SOC single point with band energies, 4 runs (11 atoms, 144 k-points): from 14 s (bands at 5 k-points) to 24 s (bands at 35 k-points) on 16 vCPUs (AMD EPYC), summing to 78 s.", "Gaussian-process model of a hybrid's correction to the bands, 3 runs: 1 to 2 s each on 4 vCPUs (AMD EPYC), summing to 5 s.", "HSE06+SOC single point with band energies, 2 runs (11 atoms, 25 k-points, light settings): 3.6 min (bands at 12 k-points) and 4.8 min (bands at 18 k-points) on 16 vCPUs (AMD EPYC).", "r²SCAN+SOC single point with band energies, 2 runs (11 atoms, 144 k-points): 81 s (bands at 89 k-points) and 83 s (bands at 90 k-points) on 16 vCPUs (Intel Xeon).", "BoltzTraP2, band interpolation and Boltzmann transport, 3 runs (11 atoms, 14 bands): from 11 s (134 irreducible k-points) to 33 s (254 irreducible k-points) on 4 vCPUs (AMD EPYC), summing to 69 s.", "Together these used 3.5 vCPU-hours."]}}